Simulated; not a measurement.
{"formula": "Cs2MgCd2Te4", "space_group": "C2/m", "property": "effective masses", "method": {"name": "r²SCAN+rVV10 without spin–orbit coupling or phonons, as the bare bands' conductivity masses, averaged over each edge's carriers at 300 K", "program": "The DFT code and BoltzTraP2 26.3.1", "known_error": "In our tests against HSE06 with spin–orbit coupling, r²SCAN's mean masses were 8% off for the electrons of 12 semiconductors and 13% off for the holes of nine, which were mostly too light."}, "notes": ["A carrier's mass is the harmonic mean over directions.", "The distance to the next band is the least at one k-point, among the states within 0.1 eV of the edge.", "Spin–orbit coupling on its heavy atoms can change the masses markedly.", "Coordinates of k are in the reciprocal axes of the conventional cell.", "The remaining notes are on the crystal's structure and ground state.", "The gap in r²SCAN+rVV10 is typically 20 to 30% too narrow, by our tests.", "With spin–orbit coupling a gap in r²SCAN+rVV10 is usually too narrow, so it needn't be nearer the real one than the gap without."], "caution": "Some of these results are doubtful; see the notes after them.", "structure": {"cell": {"a": 17.427, "b": 4.454, "c": 8.757, "beta": 107.32}, "sites": [["Cs", "4i", 0.1239, 0, 0.552], ["Mg", "2a", 0, 0, 0], ["Cd", "4i", 0.3298, 0, 0.0251], ["Te", "4i", 0.2047, 0, 0.1879], ["Te", "4i", 0.4882, 0, 0.2182]], "relaxed_in": "r²SCAN+rVV10", "starting_structure": "a calculated one from the Alexandria database"}, "values": {"electron_mass_mₑ": 0.55, "electron_masses_by_direction_mₑ": {"along b": 0.24, "at 4° from c": 1.1, "at 4° from the normal to the bc plane": 2.7}, "electron_density_of_states_mass_mₑ": 1.2, "effective_density_of_conduction_states_at_300_K_per_cm3": 3.3e+19, "conduction_bottom_at": "near k = (0.55, 0, −0.41)", "distance_to_the_next_conduction_band_eV": 0.16, "hole_mass_mₑ": 0.96, "hole_masses_by_direction_mₑ": {"at 17° from c": 0.43, "at 17° from the normal to the bc plane": 1.5, "along b": 8.1}, "hole_density_of_states_mass_mₑ": 2.5, "effective_density_of_valence_states_at_300_K_per_cm3": 9.8e+19, "valence_top_at": "Γ", "distance_to_the_next_valence_band_eV": 0.0}, "ground_state": {"method": "r²SCAN+rVV10", "program": "dft", "energy_above_hull_meV_per_atom": 38, "magnetic_order": "none"}, "notes_on_the_results": {"notes": ["HSE06 puts the conduction bottom at Γ, so the electrons' masses may differ from these."]}, "run_times": {"this_property": ["r²SCAN+rVV10 single point with band energies, 6 runs (9 atoms, 36 k-points): from 8 s (bands at 260 k-points) to 31 s (bands at 320 k-points) on 16 vCPUs, summing to 98 s.", "r²SCAN+rVV10 single point with band energies (9 atoms, 36 k-points, bands at 1 k-point): 14 s on 4 vCPUs (Intel Xeon).", "BoltzTraP2, band interpolation and Boltzmann transport (9 atoms, 6 bands, 813 irreducible k-points): 27 s on 4 vCPUs (AMD EPYC).", "Together these used 29 vCPU-minutes."]}}